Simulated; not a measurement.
{"material": "amorphous Si₀.₈Y₀.₂O₁.₉ on GaN", "family": "amorphous insulators on GaN and silicon carbide", "design": {"channel": "GaN", "host": "Si", "guest": "Y", "share": 0.2, "nitrogen": 0}, "what": "one cell of amorphous Si₀.₈Y₀.₂O₁.₉", "formula": "Y8O76Si32", "method": "Quenched from the melt with the learned potential PET-MAD, which also gave the vibrations, and relaxed with its cell in r²SCAN (our DFT code). The gap with vibrations is from one snapshot, so its difference from the gap at rest is noisy. A gap is at Γ. It passes over one filled level for every 20 anions, and up to as many empty ones that are spread over fewer than ten atoms. The optical permittivity is from r²SCAN in VASP.", "check_against_measurements": {"summary": "Barriers for holes were compared with 18 photoemission values from three groups, mostly of simple oxides on GaN. A change of insulator within one group's values was 0.63 eV off, against 1.03 eV for predicting no change, but among the metal oxides alone it was hardly better than predicting no change. Barriers for electrons failed the same check (1.6 eV off, no better than no change), and oxynitrides, the interface's own dipole and the other properties are unchecked.", "properties": {"barrier for holes": {"bar": "missed, with an error in a change of 0.63 eV, where 0.5 was allowed and predicting no change gives 1.03", "least_change_taken_as_resolved": "0.65 eV"}}, "failed": {"barrier for electrons": "an error in a change of 1.63 eV, against a bar of 0.50 and 1.60 for predicting no change"}}, "known_limit": "Against 12 measured cases on GaN and SiC, ten of this method's conduction edges were within about 0.8 eV, as often high as low. MgO's was about 3 eV too low, and that of an oxide of Al and Ti 1.5 eV too high. So a change in the barrier for electrons between insulators was no better than predicting none.", "caveats": ["By our own rule, a cell is partly crystallised if its cations' strongest Bragg peak is over half a perfect crystal's. Glassy ones have 0.15 to 0.4 of it, and some lie between.", "The hybrid's gaps of these glasses can miss those of real films by about 2 eV either way. Silica's is 9.9 eV against a measured 8.9 (Afanas'ev and Stesmans, 2000), and MgO's barriers on GaN are 2.3 eV for holes and 0.1 for electrons, against a measured 1.2 and 2.8 (Supardan and colleagues, 2019)."], "quench_ps": 13.8, "partly_crystallised": false, "density_g_cm3": 2.488, "optical_permittivity_zz": 2.239, "gap_ev": {"r2scan": 5.331, "hse06": 6.382, "dielectric_dependent_pbe0": 9.087, "dielectric_dependent_pbe0_with_vibrations": 8.695}, "cations": {"Si": {"anions_around": 4.0, "median_bond_angstrom": 1.623}, "Y": {"anions_around": 6.0, "median_bond_angstrom": 2.267}}, "largest_force_left_ev_angstrom": 0.026, "structure_from_learned_potential": {"lattice_angstrom": [[12.342, 0.0, 0.0], [0.0, 12.342, 0.0], [0.0, 0.0, 12.342]], "sites_fractional": [["O", 0.301, 0.8006, 0.5587], ["O", 0.7387, 0.4107, 0.5197], ["O", 0.8872, 0.4451, 0.6666], ["O", 0.5669, 0.2854, 0.6836], ["Si", 0.2408, 0.7151, 0.6399], ["Si", 0.5984, 0.7566, 0.5416], ["Si", 0.1575, 0.3238, 0.8096], ["Si", 0.1182, 0.2012, 0.1135], ["O", 0.2524, 0.0251, 0.3638], ["O", 0.0348, 0.5997, 0.3432], ["O", 0.2428, 0.5568, 0.3606], ["Si", 0.4227, 0.8804, 0.8507], ["O", 0.7005, 0.8071, 0.6057], ["O", 0.9923, 0.406, 0.0451], ["Si", 0.9962, 0.475, 0.9335], ["Y", 0.5554, 0.1356, 0.9776], ["Si", 0.6662, 0.3009, 0.7703], ["O", 0.4676, 0.4745, 0.686], ["O", 0.0211, 0.5995, 0.9677], ["Si", 0.0842, 0.1049, 0.9074], ["O", 0.2214, 0.4058, 0.5005], ["Si", 0.0216, 0.4011, 0.1714], ["O", 0.4626, 0.9926, 0.905], ["Si", 0.8298, 0.1737, 0.6217], ["O", 0.654, 0.2811, 0.3623], ["O", 0.632, 0.2512, 0.8822], ["Si", 0.245, 0.298, 0.5762], ["O", 0.5043, 0.7839, 0.885], ["O", 0.9406, 0.4512, 0.4605], ["O", 0.1279, 0.4767, 0.1973], ["O", 0.7646, 0.2358, 0.7151], ["O", 0.5661, 0.8409, 0.097], ["O", 0.0898, 0.4273, 0.8535], ["Si", 0.9264, 0.5247, 0.3538], ["O", 0.6228, 0.5023, 0.3704], ["O", 0.7043, 0.7962, 0.9328], ["O", 0.798, 0.619, 0.7527], ["O", 0.4392, 0.3553, 0.2503], ["O", 0.0945, 0.7866, 0.0362], ["Si", 0.3193, 0.0953, 0.4556], ["Si", 0.5884, 0.7689, 0.9859], ["Si", 0.5842, 0.964, 0.1471], ["O", 0.3719, 0.1715, 0.9843], ["Y", 0.4336, 0.4973, 0.3403], ["O", 0.6704, 0.6363, 0.2174], ["O", 0.401, 0.3733, 0.0378], ["O", 0.5235, 0.3861, 0.4984], ["O", 0.3412, 0.649, 0.6994], ["Si", 0.6429, 0.3836, 0.4358], ["O", 0.6414, 0.7089, 0.4245], ["Si", 0.4958, 0.3582, 0.1308], ["Si", 0.9768, 0.722, 0.9892], ["Y", 0.8082, 0.9281, 0.5212], ["O", 0.2058, 0.9049, 0.1828], ["O", 0.6206, 0.9923, 0.268], ["O", 0.8938, 0.9683, 0.1616], ["O", 0.6678, 0.0169, 0.057], ["O", 0.9243, 0.4461, 0.2475], ["Si", 0.907, 0.9999, 0.7614], ["Si", 0.6909, 0.6161, 0.344], ["O", 0.277, 0.3264, 0.8644], ["Y", 0.8128, 0.9149, 0.021], ["O", 0.6998, 0.4281, 0.7734], ["Si", 0.3162, 0.2885, 0.9851], ["O", 0.4619, 0.6068, 0.217], ["O", 0.1827, 0.6857, 0.2046], ["O", 0.9627, 0.7875, 0.8755], ["O", 0.8187, 0.5979, 0.3657], ["Y", 0.5494, 0.159, 0.2875], ["O", 0.9217, 0.1084, 0.6909], ["O", 0.58, 0.4593, 0.122], ["O", 0.2025, 0.281, 0.0537], ["Si", 0.3947, 0.8898, 0.5886], ["Si", 0.4349, 0.5877, 0.6329], ["O", 0.8923, 0.2641, 0.5482], ["O", 0.0223, 0.8143, 0.241], ["Si", 0.4832, 0.3599, 0.6228], ["O", 0.8115, 0.9725, 0.8451], ["O", 0.881, 0.7485, 0.0673], ["O", 0.4203, 0.151, 0.4009], ["O", 0.0387, 0.1401, 0.0267], ["Si", 0.8139, 0.4926, 0.7666], ["Si", 0.243, 0.5342, 0.4922], ["Y", 0.3284, 0.0041, 0.0322], ["Si", 0.8659, 0.3919, 0.5504], ["Si", 0.1439, 0.5818, 0.273], ["Si", 0.1737, 0.0128, 0.2624], ["O", 0.4703, 0.0325, 0.1348], ["O", 0.0938, 0.2126, 0.8373], ["O", 0.1796, 0.6209, 0.5646], ["O", 0.8807, 0.9022, 0.3732], ["Si", 0.1254, 0.7973, 0.1661], ["O", 0.3552, 0.0073, 0.5483], ["O", 0.5061, 0.8506, 0.5275], ["Si", 0.9508, 0.925, 0.2679], ["O", 0.5575, 0.2433, 0.1225], ["O", 0.1896, 0.0322, 0.9255], ["O", 0.5411, 0.657, 0.6063], ["O", 0.1621, 0.7717, 0.7215], ["O", 0.0493, 0.2745, 0.1973], ["Si", 0.5688, 0.5892, 0.1437], ["O", 0.903, 0.9002, 0.6743], ["O", 0.8808, 0.4639, 0.8767], ["O", 0.5744, 0.6457, 0.0266], ["O", 0.195, 0.1092, 0.1726], ["Y", 0.794, 0.7846, 0.7761], ["O", 0.2337, 0.1849, 0.5104], ["O", 0.7632, 0.0887, 0.5508], ["Y", 0.136, 0.8614, 0.8627], ["O", 0.1671, 0.3189, 0.6788], ["O", 0.3742, 0.5559, 0.514], ["O", 0.3079, 0.8572, 0.9132], ["O", 0.0154, 0.0098, 0.8423], ["O", 0.4112, 0.8886, 0.7192], ["O", 0.0506, 0.0106, 0.2998], ["O", 0.3685, 0.3009, 0.6162]]}, "structure_after_r2scan": {"lattice_angstrom": [[12.768, -0.069, -0.07], [-0.069, 12.256, -0.257], [-0.07, -0.257, 12.06]], "sites_fractional": [["O", 0.325, 0.7953, 0.5307], ["O", 0.7512, 0.4185, 0.5193], ["O", 0.8873, 0.4459, 0.6778], ["O", 0.5371, 0.2965, 0.7232], ["Si", 0.2511, 0.7306, 0.6175], ["Si", 0.6041, 0.7567, 0.5507], ["Si", 0.1551, 0.3291, 0.8107], ["Si", 0.1259, 0.1978, 0.1186], ["O", 0.2524, 0.0187, 0.3661], ["O", 0.0407, 0.5975, 0.3485], ["O", 0.2465, 0.5569, 0.354], ["Si", 0.4191, 0.8725, 0.843], ["O", 0.6981, 0.7994, 0.6309], ["O", 0.9959, 0.3907, 0.0453], ["Si", 0.9927, 0.468, 0.9399], ["Y", 0.5521, 0.1341, 0.9692], ["Si", 0.6597, 0.2854, 0.7633], ["O", 0.4608, 0.4928, 0.704], ["O", 0.0121, 0.5938, 0.9835], ["Si", 0.0854, 0.1075, 0.9028], ["O", 0.2134, 0.4041, 0.4939], ["Si", 0.0251, 0.3939, 0.1746], ["O", 0.4615, 0.985, 0.9033], ["Si", 0.8183, 0.169, 0.6104], ["O", 0.6456, 0.284, 0.3723], ["O", 0.6602, 0.2133, 0.8687], ["Si", 0.2465, 0.3032, 0.5741], ["O", 0.4903, 0.7719, 0.8825], ["O", 0.9475, 0.4524, 0.4702], ["O", 0.1269, 0.4738, 0.194], ["O", 0.7145, 0.2293, 0.6551], ["O", 0.5436, 0.844, 0.097], ["O", 0.0839, 0.4302, 0.8535], ["Si", 0.9343, 0.5225, 0.3609], ["O", 0.6288, 0.5063, 0.3805], ["O", 0.6851, 0.8098, 0.9368], ["O", 0.7871, 0.6106, 0.7769], ["O", 0.4457, 0.3635, 0.2552], ["O", 0.0957, 0.7852, 0.0215], ["Si", 0.3218, 0.0948, 0.4555], ["Si", 0.5752, 0.7703, 0.9845], ["Si", 0.5631, 0.9683, 0.1501], ["O", 0.3736, 0.1744, 0.9685], ["Y", 0.4454, 0.5093, 0.3479], ["O", 0.6806, 0.6338, 0.2219], ["O", 0.3997, 0.3764, 0.0408], ["O", 0.5403, 0.3978, 0.5256], ["O", 0.3381, 0.6674, 0.6954], ["Si", 0.6469, 0.3895, 0.4497], ["O", 0.6633, 0.7141, 0.4345], ["Si", 0.4954, 0.3627, 0.1311], ["Si", 0.9877, 0.7208, 0.9619], ["Y", 0.8074, 0.9028, 0.5217], ["O", 0.2018, 0.8988, 0.1789], ["O", 0.5987, 0.9963, 0.275], ["O", 0.8777, 0.9618, 0.1885], ["O", 0.6488, 0.0213, 0.0652], ["O", 0.9311, 0.4395, 0.2518], ["Si", 0.896, 0.0082, 0.7731], ["Si", 0.7032, 0.6139, 0.351], ["O", 0.2698, 0.3361, 0.87], ["Y", 0.7935, 0.9256, 0.0409], ["O", 0.7057, 0.4089, 0.7795], ["Si", 0.3163, 0.2896, 0.9847], ["O", 0.4773, 0.6176, 0.2273], ["O", 0.1769, 0.6834, 0.1995], ["O", 0.9974, 0.7558, 0.8351], ["O", 0.8273, 0.593, 0.3693], ["Y", 0.5401, 0.1673, 0.289], ["O", 0.8801, 0.1249, 0.7198], ["O", 0.5791, 0.4624, 0.1215], ["O", 0.2118, 0.2732, 0.0607], ["Si", 0.4095, 0.89, 0.5754], ["Si", 0.4286, 0.5965, 0.6366], ["O", 0.8909, 0.2622, 0.5539], ["O", 0.0161, 0.807, 0.2207], ["Si", 0.4789, 0.3741, 0.6414], ["O", 0.8223, 0.9719, 0.8719], ["O", 0.8793, 0.7697, 0.0019], ["O", 0.4122, 0.1585, 0.3973], ["O", 0.0452, 0.1392, 0.0276], ["Si", 0.8107, 0.4842, 0.7799], ["Si", 0.2427, 0.5311, 0.4864], ["Y", 0.3255, 0.0085, 0.0214], ["Si", 0.8707, 0.3921, 0.5558], ["Si", 0.1446, 0.5815, 0.2723], ["Si", 0.1735, 0.0062, 0.2633], ["O", 0.4571, 0.0411, 0.1345], ["O", 0.0954, 0.2159, 0.8356], ["O", 0.1856, 0.6278, 0.5543], ["O", 0.9062, 0.8757, 0.3896], ["Si", 0.1227, 0.7926, 0.1555], ["O", 0.3693, 0.0085, 0.5432], ["O", 0.5237, 0.8559, 0.5242], ["Si", 0.9552, 0.914, 0.2771], ["O", 0.5533, 0.2473, 0.1172], ["O", 0.1881, 0.0357, 0.9159], ["O", 0.5317, 0.6576, 0.5942], ["O", 0.177, 0.8107, 0.682], ["O", 0.0591, 0.2713, 0.2056], ["Si", 0.5759, 0.5938, 0.1477], ["O", 0.8895, 0.9066, 0.6828], ["O", 0.8777, 0.4536, 0.8891], ["O", 0.5776, 0.6479, 0.0289], ["O", 0.1953, 0.1038, 0.1765], ["Y", 0.803, 0.7791, 0.8006], ["O", 0.2392, 0.1818, 0.5166], ["O", 0.7891, 0.0694, 0.5273], ["Y", 0.1378, 0.8656, 0.8401], ["O", 0.1708, 0.3244, 0.6783], ["O", 0.3694, 0.5464, 0.5183], ["O", 0.3036, 0.8586, 0.8979], ["O", 0.0149, 0.0157, 0.8313], ["O", 0.4187, 0.8836, 0.7093], ["O", 0.0546, 0.0012, 0.3007], ["O", 0.3669, 0.3222, 0.6089]]}, "run_times": ["r²SCAN and HSE06 on the channel's crystal in our DFT code (4 atoms): 11 s on 16 vCPUs (Intel Xeon).", "melt, quench and vibrations of the glass with PET-MAD, 6 runs (116 atoms): 2,917 to 3,143 s each on 4 vCPUs (AMD EPYC).", "r²SCAN relaxation of the glass in our DFT code, 6 runs (116 atoms): 120 to 729 s each on 16 vCPUs (AMD EPYC, Intel Xeon).", "levels of the glass in our DFT code, once with HSE06 and twice with dielectric-dependent PBE0, 6 runs (116 atoms): 244 to 573 s each on 16 vCPUs (AMD EPYC, Intel Xeon).", "melt and quench of the insulator on the channel with PET-MAD, 10 runs (293 atoms): 871 to 1,643 s each on 16 vCPUs (AMD EPYC, Intel Xeon).", "r²SCAN relaxation of the stack in our DFT code, 10 runs (383 atoms): 288 to 1,454 s each on 16 vCPUs (AMD EPYC, Intel Xeon)."]}